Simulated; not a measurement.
{"material": "amorphous B₁O₁.₂₉N₀.₁₄ on 4H-SiC", "family": "amorphous insulators on GaN and silicon carbide", "design": {"channel": "4H-SiC", "host": "B", "guest": null, "share": 0.3, "nitrogen": 0.1}, "what": "one periodic stack of amorphous B₁O₁.₂₉N₀.₁₄ and 4H-SiC(0001), with two interfaces", "formula": "B52C120H24N8O78Si120", "method": "Quenched from the melt with the learned potential PET-MAD, and partly relaxed in r²SCAN with the channel's inner planes held. The barriers use this stack's line-up, HSE06 edges for the channel, and dielectric-dependent PBE0 edges for the vibrating glass. The channel is two mirrored halves, whose backs are capped with hydrogen and face each other across a gap.", "check_against_measurements": {"summary": "Barriers for holes were compared with 18 photoemission values from three groups, mostly of simple oxides on GaN. A change of insulator within one group's values was 0.63 eV off, against 1.03 eV for predicting no change, but among the metal oxides alone it was hardly better than predicting no change. Barriers for electrons failed the same check (1.6 eV off, no better than no change), and oxynitrides, the interface's own dipole and the other properties are unchecked.", "properties": {"barrier for holes": {"bar": "missed, with an error in a change of 0.63 eV, where 0.5 was allowed and predicting no change gives 1.03", "least_change_taken_as_resolved": "0.65 eV"}}, "failed": {"barrier for electrons": "an error in a change of 1.63 eV, against a bar of 0.50 and 1.60 for predicting no change"}}, "known_limit": "Against 12 measured cases on GaN and SiC, ten of this method's conduction edges were within about 0.8 eV, as often high as low. MgO's was about 3 eV too low, and that of an oxide of Al and Ti 1.5 eV too high. So a change in the barrier for electrons between insulators was no better than predicting none.", "caveats": ["By our own rule, a cell is partly crystallised if its cations' strongest Bragg peak is over half a perfect crystal's. Glassy ones have 0.15 to 0.4 of it, and some lie between.", "The hybrid's gaps of these glasses can miss those of real films by about 2 eV either way. Silica's is 9.9 eV against a measured 8.9 (Afanas'ev and Stesmans, 2000), and MgO's barriers on GaN are 2.3 eV for holes and 0.1 for electrons, against a measured 1.2 and 2.8 (Supardan and colleagues, 2019)."], "quench_ps": 13.8, "partly_crystallised": false, "strongest_bragg_peak_of_the_cations": 0.21, "barriers_ev": {"electrons": 3.076, "holes": 3.112}, "r2scan_gap_at_one_k_point_ev": 2.769, "largest_force_left_ev_angstrom": 0.041, "structure_from_learned_potential": {"lattice_angstrom": [[9.228, 5.328, 0.0], [-9.228, 5.328, 0.0], [0.0, 0.0, 48.161]], "sites_fractional": [["Si", 0.9977, 0.5022, 0.5698], ["Si", 0.1664, 0.8328, 0.5679], ["Si", 0.9989, 0.9956, 0.5683], ["Si", 0.1678, 0.3378, 0.5703], ["Si", 0.338, 0.6729, 0.5678], ["Si", 0.333, 0.1665, 0.5701], ["Si", 0.5012, 0.501, 0.5681], ["Si", 0.6665, 0.8343, 0.5676], ["Si", 0.4992, 0.9971, 0.5681], ["Si", 0.6659, 0.3363, 0.5688], ["Si", 0.8366, 0.6712, 0.5668], ["Si", 0.8321, 0.1659, 0.5698], ["C", 0.1666, 0.6658, 0.556], ["C", 0.3336, 0.0005, 0.556], ["C", 0.1653, 0.1679, 0.5574], ["C", 0.3339, 0.5025, 0.5564], ["C", 0.5025, 0.8351, 0.5542], ["C", 0.4984, 0.3328, 0.5559], ["C", 0.6673, 0.6678, 0.5553], ["C", 0.8344, 0.0012, 0.5559], ["C", 0.6659, 0.1675, 0.5569], ["C", 0.833, 0.5018, 0.5557], ["C", 0.003, 0.8346, 0.5542], ["C", 0.9989, 0.3346, 0.5573], ["Si", 0.1663, 0.6662, 0.5167], ["Si", 0.3333, 0.0002, 0.5168], ["Si", 0.1663, 0.167, 0.5174], ["Si", 0.3331, 0.5003, 0.5169], ["Si", 0.5004, 0.8336, 0.5159], ["Si", 0.4996, 0.3329, 0.5168], ["Si", 0.6665, 0.6668, 0.5163], ["Si", 0.8336, 0.0005, 0.5167], ["Si", 0.6665, 0.1667, 0.5171], ["Si", 0.8334, 0.5002, 0.5166], ["Si", 0.0008, 0.8337, 0.5159], ["Si", 0.9998, 0.3335, 0.5174], ["C", 0.1667, 0.5, 0.5038], ["C", 0.3333, 0.8333, 0.5038], ["C", 0.1667, 1.0, 0.5038], ["C", 0.3333, 0.3333, 0.5038], ["C", 0.5, 0.6667, 0.5038], ["C", 0.5, 0.1667, 0.5038], ["C", 0.6667, 0.5, 0.5038], ["C", 0.8333, 0.8333, 0.5038], ["C", 0.6667, 1.0, 0.5038], ["C", 0.8333, 0.3333, 0.5038], ["C", 0.0, 0.6667, 0.5038], ["C", 0.0, 0.1667, 0.5038], ["Si", 0.1667, 0.5, 0.4645], ["Si", 0.3333, 0.8333, 0.4645], ["Si", 0.1667, 1.0, 0.4645], ["Si", 0.3333, 0.3333, 0.4645], ["Si", 0.5, 0.6667, 0.4645], ["Si", 0.5, 0.1667, 0.4645], ["Si", 0.6667, 0.5, 0.4645], ["Si", 0.8333, 0.8333, 0.4645], ["Si", 0.6667, 1.0, 0.4645], ["Si", 0.8333, 0.3333, 0.4645], ["Si", 0.0, 0.6667, 0.4645], ["Si", 0.0, 0.1667, 0.4645], ["C", 0.1667, 0.6667, 0.4514], ["C", 0.3333, 0.0, 0.4514], ["C", 0.1667, 0.1667, 0.4514], ["C", 0.3333, 0.5, 0.4514], ["C", 0.5, 0.8333, 0.4514], ["C", 0.5, 0.3333, 0.4514], ["C", 0.6667, 0.6667, 0.4514], ["C", 0.8333, 0.0, 0.4514], ["C", 0.6667, 0.1667, 0.4514], ["C", 0.8333, 0.5, 0.4514], ["C", 0.0, 0.8333, 0.4514], ["C", 0.0, 0.3333, 0.4514], ["Si", 0.1667, 0.6667, 0.4122], ["Si", 0.3333, 0.0, 0.4122], ["Si", 0.1667, 0.1667, 0.4122], ["Si", 0.3333, 0.5, 0.4122], ["Si", 0.5, 0.8333, 0.4122], ["Si", 0.5, 0.3333, 0.4122], ["Si", 0.6667, 0.6667, 0.4122], ["Si", 0.8333, 0.0, 0.4122], ["Si", 0.6667, 0.1667, 0.4122], ["Si", 0.8333, 0.5, 0.4122], ["Si", 0.0, 0.8333, 0.4122], ["Si", 0.0, 0.3333, 0.4122], ["C", 1.0, 0.5, 0.3992], ["C", 0.1667, 0.8333, 0.3992], ["C", 0.0, 0.0, 0.3992], ["C", 0.1667, 0.3333, 0.3992], ["C", 0.3333, 0.6667, 0.3992], ["C", 0.3333, 0.1667, 0.3992], ["C", 0.5, 0.5, 0.3992], ["C", 0.6667, 0.8333, 0.3992], ["C", 0.5, 1.0, 0.3992], ["C", 0.6667, 0.3333, 0.3992], ["C", 0.8333, 0.6667, 0.3992], ["C", 0.8333, 0.1667, 0.3992], ["Si", 1.0, 0.5, 0.3599], ["Si", 0.1667, 0.8333, 0.3599], ["Si", 0.0, 0.0, 0.3599], ["Si", 0.1667, 0.3333, 0.3599], ["Si", 0.3333, 0.6667, 0.3599], ["Si", 0.3333, 0.1667, 0.3599], ["Si", 0.5, 0.5, 0.3599], ["Si", 0.6667, 0.8333, 0.3599], ["Si", 0.5, 1.0, 0.3599], ["Si", 0.6667, 0.3333, 0.3599], ["Si", 0.8333, 0.6667, 0.3599], ["Si", 0.8333, 0.1667, 0.3599], ["C", 0.1667, 0.6667, 0.3468], ["C", 0.3333, 0.0, 0.3468], ["C", 0.1667, 0.1667, 0.3468], ["C", 0.3333, 0.5, 0.3468], ["C", 0.5, 0.8333, 0.3468], ["C", 0.5, 0.3333, 0.3468], ["C", 0.6667, 0.6667, 0.3468], ["C", 0.8333, 0.0, 0.3468], ["C", 0.6667, 0.1667, 0.3468], ["C", 0.8333, 0.5, 0.3468], ["C", 0.0, 0.8333, 0.3468], ["C", 0.0, 0.3333, 0.3468], ["H", 0.1667, 0.6667, 0.3246], ["H", 0.3333, 0.0, 0.3246], ["H", 0.1667, 0.1667, 0.3246], ["H", 0.3333, 0.5, 0.3246], ["H", 0.5, 0.8333, 0.3246], ["H", 0.5, 0.3333, 0.3246], ["H", 0.6667, 0.6667, 0.3246], ["H", 0.8333, 0.0, 0.3246], ["H", 0.6667, 0.1667, 0.3246], ["H", 0.8333, 0.5, 0.3246], ["H", 0.0, 0.8333, 0.3246], ["H", 0.0, 0.3333, 0.3246], ["Si", 0.9967, 0.5071, 0.9997], ["Si", 0.1619, 0.8369, 0.0013], ["Si", 0.0037, 0.0003, 0.9985], ["Si", 0.1666, 0.3421, 0.9971], ["Si", 0.336, 0.6689, 0.0027], ["Si", 0.3434, 0.1693, 0.9991], ["Si", 0.5003, 0.5001, 0.0003], ["Si", 0.6685, 0.8337, 0.9977], ["Si", 0.4899, 0.9873, 0.0013], ["Si", 0.6694, 0.3357, 0.0033], ["Si", 0.8326, 0.6651, 0.0011], ["Si", 0.8221, 0.168, 0.9974], ["C", 0.1662, 0.6699, 0.0131], ["C", 0.3307, 0.0, 0.0138], ["C", 0.1714, 0.1724, 0.0098], ["C", 0.3322, 0.4996, 0.013], ["C", 0.5038, 0.8319, 0.0146], ["C", 0.5016, 0.3354, 0.0138], ["C", 0.6666, 0.6675, 0.0125], ["C", 0.8363, 0.0054, 0.0101], ["C", 0.6586, 0.1609, 0.0134], ["C", 0.8336, 0.5018, 0.0152], ["C", 0.9963, 0.8344, 0.0141], ["C", 0.9954, 0.3349, 0.0103], ["Si", 0.1661, 0.6672, 0.0524], ["Si", 0.3329, 0.0003, 0.0527], ["Si", 0.1676, 0.1681, 0.051], ["Si", 0.3329, 0.4993, 0.0523], ["Si", 0.5015, 0.8333, 0.0529], ["Si", 0.4999, 0.3335, 0.0527], ["Si", 0.6665, 0.6671, 0.052], ["Si", 0.8339, 0.0013, 0.051], ["Si", 0.6653, 0.1649, 0.0525], ["Si", 0.8338, 0.5006, 0.0533], ["Si", 0.9991, 0.8337, 0.0527], ["Si", 0.9989, 0.3331, 0.0511], ["C", 0.1667, 0.5, 0.0652], ["C", 0.3333, 0.8333, 0.0652], ["C", 0.1667, 1.0, 0.0652], ["C", 0.3333, 0.3333, 0.0652], ["C", 0.5, 0.6667, 0.0652], ["C", 0.5, 0.1667, 0.0652], ["C", 0.6667, 0.5, 0.0652], ["C", 0.8333, 0.8333, 0.0652], ["C", 0.6667, 1.0, 0.0652], ["C", 0.8333, 0.3333, 0.0652], ["C", 0.0, 0.6667, 0.0652], ["C", 0.0, 0.1667, 0.0652], ["Si", 0.1667, 0.5, 0.1046], ["Si", 0.3333, 0.8333, 0.1046], ["Si", 0.1667, 1.0, 0.1046], ["Si", 0.3333, 0.3333, 0.1046], ["Si", 0.5, 0.6667, 0.1046], ["Si", 0.5, 0.1667, 0.1046], ["Si", 0.6667, 0.5, 0.1046], ["Si", 0.8333, 0.8333, 0.1046], ["Si", 0.6667, 1.0, 0.1046], ["Si", 0.8333, 0.3333, 0.1046], ["Si", 0.0, 0.6667, 0.1046], ["Si", 0.0, 0.1667, 0.1046], ["C", 0.1667, 0.6667, 0.1177], ["C", 0.3333, 0.0, 0.1177], ["C", 0.1667, 0.1667, 0.1177], ["C", 0.3333, 0.5, 0.1177], ["C", 0.5, 0.8333, 0.1177], ["C", 0.5, 0.3333, 0.1177], ["C", 0.6667, 0.6667, 0.1177], ["C", 0.8333, 0.0, 0.1177], ["C", 0.6667, 0.1667, 0.1177], ["C", 0.8333, 0.5, 0.1177], ["C", 0.0, 0.8333, 0.1177], ["C", 0.0, 0.3333, 0.1177], ["Si", 0.1667, 0.6667, 0.1569], ["Si", 0.3333, 0.0, 0.1569], ["Si", 0.1667, 0.1667, 0.1569], ["Si", 0.3333, 0.5, 0.1569], ["Si", 0.5, 0.8333, 0.1569], ["Si", 0.5, 0.3333, 0.1569], ["Si", 0.6667, 0.6667, 0.1569], ["Si", 0.8333, 0.0, 0.1569], ["Si", 0.6667, 0.1667, 0.1569], ["Si", 0.8333, 0.5, 0.1569], ["Si", 0.0, 0.8333, 0.1569], ["Si", 0.0, 0.3333, 0.1569], ["C", 1.0, 0.5, 0.1698], ["C", 0.1667, 0.8333, 0.1698], ["C", 0.0, 0.0, 0.1698], ["C", 0.1667, 0.3333, 0.1698], ["C", 0.3333, 0.6667, 0.1698], ["C", 0.3333, 0.1667, 0.1698], ["C", 0.5, 0.5, 0.1698], ["C", 0.6667, 0.8333, 0.1698], ["C", 0.5, 1.0, 0.1698], ["C", 0.6667, 0.3333, 0.1698], ["C", 0.8333, 0.6667, 0.1698], ["C", 0.8333, 0.1667, 0.1698], ["Si", 1.0, 0.5, 0.2091], ["Si", 0.1667, 0.8333, 0.2091], ["Si", 0.0, 0.0, 0.2091], ["Si", 0.1667, 0.3333, 0.2091], ["Si", 0.3333, 0.6667, 0.2091], ["Si", 0.3333, 0.1667, 0.2091], ["Si", 0.5, 0.5, 0.2091], ["Si", 0.6667, 0.8333, 0.2091], ["Si", 0.5, 1.0, 0.2091], ["Si", 0.6667, 0.3333, 0.2091], ["Si", 0.8333, 0.6667, 0.2091], ["Si", 0.8333, 0.1667, 0.2091], ["C", 0.1667, 0.6667, 0.2222], ["C", 0.3333, 0.0, 0.2222], ["C", 0.1667, 0.1667, 0.2222], ["C", 0.3333, 0.5, 0.2222], ["C", 0.5, 0.8333, 0.2222], ["C", 0.5, 0.3333, 0.2222], ["C", 0.6667, 0.6667, 0.2222], ["C", 0.8333, 0.0, 0.2222], ["C", 0.6667, 0.1667, 0.2222], ["C", 0.8333, 0.5, 0.2222], ["C", 0.0, 0.8333, 0.2222], ["C", 0.0, 0.3333, 0.2222], ["H", 0.1667, 0.6667, 0.2444], ["H", 0.3333, 0.0, 0.2444], ["H", 0.1667, 0.1667, 0.2444], ["H", 0.3333, 0.5, 0.2444], ["H", 0.5, 0.8333, 0.2444], ["H", 0.5, 0.3333, 0.2444], ["H", 0.6667, 0.6667, 0.2444], ["H", 0.8333, 0.0, 0.2444], ["H", 0.6667, 0.1667, 0.2444], ["H", 0.8333, 0.5, 0.2444], ["H", 0.0, 0.8333, 0.2444], ["H", 0.0, 0.3333, 0.2444], ["O", 0.7759, 0.1725, 0.9636], ["B", 0.3897, 0.0607, 0.6719], ["O", 0.5855, 0.373, 0.8626], ["B", 0.1764, 0.7754, 0.627], ["O", 0.8209, 0.4945, 0.6394], ["B", 0.2437, 0.4598, 0.8124], ["O", 0.7642, 0.2204, 0.6464], ["B", 0.304, 0.4432, 0.7143], ["O", 0.4856, 0.3365, 0.9291], ["O", 0.7055, 0.5701, 0.8944], ["O", 0.7507, 0.8381, 0.7353], ["B", 0.8665, 0.4733, 0.7507], ["B", 0.3705, 0.4662, 0.8559], ["N", 0.3295, 0.1624, 0.6047], ["B", 0.233, 0.4136, 0.6291], ["B", 0.4828, 0.2274, 0.9445], ["B", 0.5983, 0.4965, 0.8749], ["O", 0.9624, 0.4182, 0.6932], ["O", 0.3796, 0.1688, 0.9656], ["B", 0.6699, 0.2922, 0.7844], ["O", 0.4438, 0.9011, 0.8787], ["O", 0.0265, 0.9868, 0.9647], ["B", 0.3943, 0.8379, 0.6139], ["O", 0.8491, 0.6941, 0.6008], ["B", 0.0338, 0.3436, 0.6959], ["B", 0.8257, 0.3912, 0.7003], ["N", 0.2792, 0.0833, 0.6577], ["B", 0.2387, 0.0649, 0.8245], ["B", 0.2306, 0.9545, 0.7107], ["O", 0.328, 0.5262, 0.8354], ["O", 0.189, 0.1036, 0.8465], ["O", 0.5484, 0.0549, 0.8189], ["B", 0.4434, 0.4268, 0.9415], ["O", 0.3572, 0.9918, 0.6969], ["O", 0.0598, 0.6762, 0.6413], ["B", 0.7864, 0.5105, 0.904], ["N", 0.6693, 0.8344, 0.9633], ["O", 0.8261, 0.1591, 0.6035], ["O", 0.2216, 0.9296, 0.8223], ["O", 0.776, 0.3905, 0.8911], ["B", 0.2953, 0.8497, 0.8849], ["O", 0.0076, 0.5275, 0.7589], ["B", 0.0813, 0.5136, 0.7793], ["O", 0.3262, 0.7939, 0.9295], ["O", 0.315, 0.8321, 0.6369], ["O", 0.9819, 0.5299, 0.9663], ["O", 0.1586, 0.8242, 0.6016], ["B", 0.4715, 0.6769, 0.695], ["B", 0.3763, 0.8085, 0.956], ["B", 0.6904, 0.4205, 0.6267], ["O", 0.1725, 0.3568, 0.6039], ["O", 0.4527, 0.9417, 0.9682], ["B", 0.8852, 0.888, 0.7468], ["O", 0.6001, 0.8026, 0.6955], ["B", 0.0913, 0.8406, 0.7536], ["O", 0.6735, 0.2098, 0.8566], ["B", 0.3209, 0.2824, 0.7932], ["O", 0.1515, 0.8504, 0.9674], ["B", 0.8843, 0.8226, 0.6135], ["O", 0.9522, 0.0235, 0.7601], ["O", 0.5087, 0.5455, 0.8664], ["B", 0.5377, 0.8987, 0.8955], ["O", 0.952, 0.1956, 0.6993], ["O", 0.5073, 0.5064, 0.6016], ["O", 0.1777, 0.5297, 0.925], ["O", 0.2771, 0.3348, 0.8674], ["B", 0.6735, 0.4145, 0.7383], ["O", 0.9876, 0.5097, 0.6035], ["O", 0.1113, 0.8204, 0.7806], ["O", 0.341, 0.6804, 0.9688], ["N", 0.627, 0.8922, 0.9124], ["B", 0.8994, 0.5796, 0.9531], ["O", 0.5199, 0.1093, 0.6595], ["N", 0.731, 0.4128, 0.7658], ["O", 0.5726, 0.1703, 0.9367], ["B", 0.4937, 0.0459, 0.7927], ["O", 0.5621, 0.1594, 0.7747], ["B", 0.3034, 0.1257, 0.6301], ["O", 0.9771, 0.9573, 0.602], ["B", 0.7285, 0.8798, 0.6268], ["O", 0.851, 0.9462, 0.6923], ["B", 0.0959, 0.9221, 0.9522], ["O", 0.4228, 0.3507, 0.7728], ["B", 0.766, 0.1204, 0.6294], ["B", 0.2349, 0.46, 0.9401], ["B", 0.9545, 0.0829, 0.6866], ["B", 0.2208, 0.1902, 0.8692], ["O", 0.3817, 0.649, 0.6725], ["B", 0.1802, 0.9964, 0.9012], ["B", 0.2327, 0.6664, 0.9153], ["O", 0.1707, 0.3746, 0.9634], ["O", 0.8819, 0.5653, 0.9253], ["B", 0.4743, 0.4365, 0.6266], ["O", 0.4334, 0.5736, 0.7151], ["O", 0.2013, 0.8818, 0.735], ["O", 0.9558, 0.8138, 0.7454], ["O", 0.671, 0.3474, 0.6023], ["O", 0.8831, 0.2184, 0.7637], ["O", 0.4967, 0.4857, 0.9668], ["O", 0.1846, 0.1237, 0.8948], ["B", 0.9149, 0.1234, 0.7618], ["O", 0.2974, 0.3363, 0.7309], ["O", 0.3509, 0.4583, 0.928], ["B", 0.2372, 0.8893, 0.7958], ["O", 0.0634, 0.108, 0.6676], ["B", 0.6795, 0.3247, 0.8701], ["O", 0.7216, 0.9868, 0.6406], ["O", 0.5411, 0.3853, 0.7295], ["O", 0.1375, 0.9959, 0.7001], ["O", 0.1114, 0.921, 0.9243], ["B", 0.6621, 0.2023, 0.6656], ["B", 0.6466, 0.1892, 0.829], ["N", 0.1656, 0.5115, 0.7975], ["O", 0.4881, 0.9688, 0.602], ["B", 0.4214, 0.3586, 0.7449], ["O", 0.3084, 0.1546, 0.8021], ["O", 0.6883, 0.3398, 0.9695], ["O", 0.3543, 0.7052, 0.6016], ["O", 0.8418, 0.6516, 0.9673], ["O", 0.2059, 0.7025, 0.8894], ["O", 0.2377, 0.332, 0.8038], ["O", 0.6988, 0.2865, 0.6885], ["O", 0.1778, 0.476, 0.6462], ["O", 0.2538, 0.9501, 0.8844], ["O", 0.8087, 0.8211, 0.6367], ["B", 0.9541, 0.5567, 0.6276], ["B", 0.6845, 0.2228, 0.9554], ["B", 0.6554, 0.866, 0.9381], ["B", 0.7314, 0.8619, 0.7081], ["N", 0.8099, 0.4686, 0.7228], ["B", 0.2507, 0.5231, 0.6714], ["O", 0.3486, 0.4044, 0.6398], ["O", 0.663, 0.8349, 0.6014], ["N", 0.1924, 0.4282, 0.6952], ["B", 0.1569, 0.062, 0.6747], ["O", 0.3676, 0.9258, 0.7846], ["O", 0.7147, 0.3059, 0.8114], ["O", 0.5742, 0.4153, 0.6401]]}, "structure_after_r2scan": {"lattice_angstrom": [[9.228, 5.328, 0.0], [-9.228, 5.328, 0.0], [0.0, 0.0, 48.161]], "sites_fractional": [["Si", 0.998, 0.5009, 0.5698], ["Si", 0.1665, 0.8317, 0.5681], ["Si", 0.9987, 0.9943, 0.5685], ["Si", 0.1677, 0.3366, 0.5703], ["Si", 0.3378, 0.6716, 0.5679], ["Si", 0.3335, 0.1653, 0.5702], ["Si", 0.5016, 0.5003, 0.5682], ["Si", 0.6664, 0.8335, 0.5678], ["Si", 0.4995, 0.9962, 0.5683], ["Si", 0.6665, 0.3351, 0.569], ["Si", 0.8365, 0.6696, 0.5669], ["Si", 0.8331, 0.1654, 0.5698], ["C", 0.1666, 0.6649, 0.5561], ["C", 0.3337, 0.9994, 0.5561], ["C", 0.1655, 0.1668, 0.5577], ["C", 0.3342, 0.5015, 0.5565], ["C", 0.5026, 0.8341, 0.5543], ["C", 0.4991, 0.3323, 0.556], ["C", 0.6674, 0.6672, 0.5554], ["C", 0.8345, 0.0005, 0.556], ["C", 0.6664, 0.1666, 0.5571], ["C", 0.8332, 0.5007, 0.5558], ["C", 0.0032, 0.8336, 0.5543], ["C", 0.9995, 0.3338, 0.5573], ["Si", 0.1663, 0.666, 0.5168], ["Si", 0.3333, 0.0, 0.5169], ["Si", 0.1662, 0.1667, 0.5175], ["Si", 0.3331, 0.5002, 0.517], ["Si", 0.5005, 0.8334, 0.516], ["Si", 0.4996, 0.3328, 0.5169], ["Si", 0.6665, 0.6666, 0.5164], ["Si", 0.8336, 0.0003, 0.5168], ["Si", 0.6664, 0.1664, 0.5172], ["Si", 0.8333, 0.5001, 0.5167], ["Si", 0.0009, 0.8335, 0.516], ["Si", 0.9999, 0.3334, 0.5174], ["C", 0.1667, 0.5, 0.5038], ["C", 0.3333, 0.8333, 0.5038], ["C", 0.1667, 1.0, 0.5038], ["C", 0.3333, 0.3333, 0.5038], ["C", 0.5, 0.6667, 0.5038], ["C", 0.5, 0.1667, 0.5038], ["C", 0.6667, 0.5, 0.5038], ["C", 0.8333, 0.8333, 0.5038], ["C", 0.6667, 1.0, 0.5038], ["C", 0.8333, 0.3333, 0.5038], ["C", 0.0, 0.6667, 0.5038], ["C", 0.0, 0.1667, 0.5038], ["Si", 0.1667, 0.5, 0.4645], ["Si", 0.3333, 0.8333, 0.4645], ["Si", 0.1667, 1.0, 0.4645], ["Si", 0.3333, 0.3333, 0.4645], ["Si", 0.5, 0.6667, 0.4645], ["Si", 0.5, 0.1667, 0.4645], ["Si", 0.6667, 0.5, 0.4645], ["Si", 0.8333, 0.8333, 0.4645], ["Si", 0.6667, 1.0, 0.4645], ["Si", 0.8333, 0.3333, 0.4645], ["Si", 0.0, 0.6667, 0.4645], ["Si", 0.0, 0.1667, 0.4645], ["C", 0.1667, 0.6667, 0.4514], ["C", 0.3333, 0.0, 0.4514], ["C", 0.1667, 0.1667, 0.4514], ["C", 0.3333, 0.5, 0.4514], ["C", 0.5, 0.8333, 0.4514], ["C", 0.5, 0.3333, 0.4514], ["C", 0.6667, 0.6667, 0.4514], ["C", 0.8333, 0.0, 0.4514], ["C", 0.6667, 0.1667, 0.4514], ["C", 0.8333, 0.5, 0.4514], ["C", 0.0, 0.8333, 0.4514], ["C", 0.0, 0.3333, 0.4514], ["Si", 0.1667, 0.6667, 0.4122], ["Si", 0.3333, 0.0, 0.4122], ["Si", 0.1667, 0.1667, 0.4122], ["Si", 0.3333, 0.5, 0.4122], ["Si", 0.5, 0.8333, 0.4122], ["Si", 0.5, 0.3333, 0.4122], ["Si", 0.6667, 0.6667, 0.4122], ["Si", 0.8333, 0.0, 0.4122], ["Si", 0.6667, 0.1667, 0.4122], ["Si", 0.8333, 0.5, 0.4122], ["Si", 0.0, 0.8333, 0.4122], ["Si", 0.0, 0.3333, 0.4122], ["C", 1.0, 0.5, 0.3992], ["C", 0.1667, 0.8333, 0.3992], ["C", 0.0, 0.0, 0.3992], ["C", 0.1667, 0.3333, 0.3992], ["C", 0.3333, 0.6667, 0.3992], ["C", 0.3333, 0.1667, 0.3992], ["C", 0.5, 0.5, 0.3992], ["C", 0.6667, 0.8333, 0.3992], ["C", 0.5, 1.0, 0.3992], ["C", 0.6667, 0.3333, 0.3992], ["C", 0.8333, 0.6667, 0.3992], ["C", 0.8333, 0.1667, 0.3992], ["Si", 1.0, 0.5, 0.3599], ["Si", 0.1667, 0.8333, 0.3599], ["Si", 0.0, 0.0, 0.3599], ["Si", 0.1667, 0.3333, 0.3599], ["Si", 0.3333, 0.6667, 0.3599], ["Si", 0.3333, 0.1667, 0.3599], ["Si", 0.5, 0.5, 0.3599], ["Si", 0.6667, 0.8333, 0.3599], ["Si", 0.5, 1.0, 0.3599], ["Si", 0.6667, 0.3333, 0.3599], ["Si", 0.8333, 0.6667, 0.3599], ["Si", 0.8333, 0.1667, 0.3599], ["C", 0.1667, 0.6667, 0.3468], ["C", 0.3333, 0.0, 0.3468], ["C", 0.1667, 0.1667, 0.3468], ["C", 0.3333, 0.5, 0.3468], ["C", 0.5, 0.8333, 0.3468], ["C", 0.5, 0.3333, 0.3468], ["C", 0.6667, 0.6667, 0.3468], ["C", 0.8333, 0.0, 0.3468], ["C", 0.6667, 0.1667, 0.3468], ["C", 0.8333, 0.5, 0.3468], ["C", 0.0, 0.8333, 0.3468], ["C", 0.0, 0.3333, 0.3468], ["H", 0.1667, 0.6667, 0.3246], ["H", 0.3333, 0.0, 0.3246], ["H", 0.1667, 0.1667, 0.3246], ["H", 0.3333, 0.5, 0.3246], ["H", 0.5, 0.8333, 0.3246], ["H", 0.5, 0.3333, 0.3246], ["H", 0.6667, 0.6667, 0.3246], ["H", 0.8333, 0.0, 0.3246], ["H", 0.6667, 0.1667, 0.3246], ["H", 0.8333, 0.5, 0.3246], ["H", 0.0, 0.8333, 0.3246], ["H", 0.0, 0.3333, 0.3246], ["Si", 0.9983, 0.505, 0.0006], ["Si", 0.1628, 0.8351, 0.0017], ["Si", 0.004, 0.9983, 0.9986], ["Si", 0.1667, 0.3391, 0.9976], ["Si", 0.3359, 0.6666, 0.0029], ["Si", 0.3436, 0.1676, 0.9992], ["Si", 0.5007, 0.4987, 0.0002], ["Si", 0.6684, 0.8324, 0.9978], ["Si", 0.4891, 0.9849, 0.0011], ["Si", 0.6704, 0.335, 0.0031], ["Si", 0.8336, 0.6634, 0.0011], ["Si", 0.8231, 0.1665, 0.9975], ["C", 0.1673, 0.6687, 0.0135], ["C", 0.3312, 0.9989, 0.0139], ["C", 0.1715, 0.1704, 0.01], ["C", 0.3328, 0.4978, 0.0131], ["C", 0.5038, 0.8305, 0.0146], ["C", 0.5022, 0.3343, 0.0136], ["C", 0.6671, 0.666, 0.0122], ["C", 0.8365, 0.0038, 0.0101], ["C", 0.6585, 0.1595, 0.0132], ["C", 0.834, 0.5003, 0.0153], ["C", 0.9966, 0.8326, 0.0142], ["C", 0.9962, 0.3329, 0.0107], ["Si", 0.1663, 0.6671, 0.0525], ["Si", 0.333, 0.0001, 0.0526], ["Si", 0.1677, 0.1677, 0.051], ["Si", 0.3331, 0.499, 0.0523], ["Si", 0.5015, 0.8331, 0.0528], ["Si", 0.5, 0.3333, 0.0526], ["Si", 0.6667, 0.6667, 0.0518], ["Si", 0.834, 0.0011, 0.051], ["Si", 0.6648, 0.1644, 0.0523], ["Si", 0.8336, 0.5004, 0.0533], ["Si", 0.999, 0.8332, 0.0527], ["Si", 0.9989, 0.3326, 0.0513], ["C", 0.1667, 0.5, 0.0652], ["C", 0.3333, 0.8333, 0.0652], ["C", 0.1667, 1.0, 0.0652], ["C", 0.3333, 0.3333, 0.0652], ["C", 0.5, 0.6667, 0.0652], ["C", 0.5, 0.1667, 0.0652], ["C", 0.6667, 0.5, 0.0652], ["C", 0.8333, 0.8333, 0.0652], ["C", 0.6667, 1.0, 0.0652], ["C", 0.8333, 0.3333, 0.0652], ["C", 0.0, 0.6667, 0.0652], ["C", 0.0, 0.1667, 0.0652], ["Si", 0.1667, 0.5, 0.1046], ["Si", 0.3333, 0.8333, 0.1046], ["Si", 0.1667, 1.0, 0.1046], ["Si", 0.3333, 0.3333, 0.1046], ["Si", 0.5, 0.6667, 0.1046], ["Si", 0.5, 0.1667, 0.1046], ["Si", 0.6667, 0.5, 0.1046], ["Si", 0.8333, 0.8333, 0.1046], ["Si", 0.6667, 1.0, 0.1046], ["Si", 0.8333, 0.3333, 0.1046], ["Si", 0.0, 0.6667, 0.1046], ["Si", 0.0, 0.1667, 0.1046], ["C", 0.1667, 0.6667, 0.1177], ["C", 0.3333, 0.0, 0.1177], ["C", 0.1667, 0.1667, 0.1177], ["C", 0.3333, 0.5, 0.1177], ["C", 0.5, 0.8333, 0.1177], ["C", 0.5, 0.3333, 0.1177], ["C", 0.6667, 0.6667, 0.1177], ["C", 0.8333, 0.0, 0.1177], ["C", 0.6667, 0.1667, 0.1177], ["C", 0.8333, 0.5, 0.1177], ["C", 0.0, 0.8333, 0.1177], ["C", 0.0, 0.3333, 0.1177], ["Si", 0.1667, 0.6667, 0.1569], ["Si", 0.3333, 0.0, 0.1569], ["Si", 0.1667, 0.1667, 0.1569], ["Si", 0.3333, 0.5, 0.1569], ["Si", 0.5, 0.8333, 0.1569], ["Si", 0.5, 0.3333, 0.1569], ["Si", 0.6667, 0.6667, 0.1569], ["Si", 0.8333, 0.0, 0.1569], ["Si", 0.6667, 0.1667, 0.1569], ["Si", 0.8333, 0.5, 0.1569], ["Si", 0.0, 0.8333, 0.1569], ["Si", 0.0, 0.3333, 0.1569], ["C", 1.0, 0.5, 0.1698], ["C", 0.1667, 0.8333, 0.1698], ["C", 0.0, 0.0, 0.1698], ["C", 0.1667, 0.3333, 0.1698], ["C", 0.3333, 0.6667, 0.1698], ["C", 0.3333, 0.1667, 0.1698], ["C", 0.5, 0.5, 0.1698], ["C", 0.6667, 0.8333, 0.1698], ["C", 0.5, 1.0, 0.1698], ["C", 0.6667, 0.3333, 0.1698], ["C", 0.8333, 0.6667, 0.1698], ["C", 0.8333, 0.1667, 0.1698], ["Si", 1.0, 0.5, 0.2091], ["Si", 0.1667, 0.8333, 0.2091], ["Si", 0.0, 0.0, 0.2091], ["Si", 0.1667, 0.3333, 0.2091], ["Si", 0.3333, 0.6667, 0.2091], ["Si", 0.3333, 0.1667, 0.2091], ["Si", 0.5, 0.5, 0.2091], ["Si", 0.6667, 0.8333, 0.2091], ["Si", 0.5, 1.0, 0.2091], ["Si", 0.6667, 0.3333, 0.2091], ["Si", 0.8333, 0.6667, 0.2091], ["Si", 0.8333, 0.1667, 0.2091], ["C", 0.1667, 0.6667, 0.2222], ["C", 0.3333, 0.0, 0.2222], ["C", 0.1667, 0.1667, 0.2222], ["C", 0.3333, 0.5, 0.2222], ["C", 0.5, 0.8333, 0.2222], ["C", 0.5, 0.3333, 0.2222], ["C", 0.6667, 0.6667, 0.2222], ["C", 0.8333, 0.0, 0.2222], ["C", 0.6667, 0.1667, 0.2222], ["C", 0.8333, 0.5, 0.2222], ["C", 0.0, 0.8333, 0.2222], ["C", 0.0, 0.3333, 0.2222], ["H", 0.1667, 0.6667, 0.2444], ["H", 0.3333, 0.0, 0.2444], ["H", 0.1667, 0.1667, 0.2444], ["H", 0.3333, 0.5, 0.2444], ["H", 0.5, 0.8333, 0.2444], ["H", 0.5, 0.3333, 0.2444], ["H", 0.6667, 0.6667, 0.2444], ["H", 0.8333, 0.0, 0.2444], ["H", 0.6667, 0.1667, 0.2444], ["H", 0.8333, 0.5, 0.2444], ["H", 0.0, 0.8333, 0.2444], ["H", 0.0, 0.3333, 0.2444], ["O", 0.7784, 0.1715, 0.9638], ["B", 0.4169, 0.0705, 0.6717], ["O", 0.6118, 0.3426, 0.8646], ["B", 0.1783, 0.7734, 0.6272], ["O", 0.8222, 0.4909, 0.6397], ["B", 0.2406, 0.4412, 0.817], ["O", 0.7925, 0.2267, 0.6483], ["B", 0.3134, 0.4367, 0.7145], ["O", 0.4892, 0.3351, 0.9293], ["O", 0.7335, 0.5576, 0.8917], ["O", 0.7764, 0.7828, 0.7287], ["B", 0.8454, 0.4323, 0.7587], ["B", 0.3961, 0.4445, 0.855], ["N", 0.334, 0.1631, 0.605], ["B", 0.2314, 0.4069, 0.6292], ["B", 0.4841, 0.2247, 0.9445], ["B", 0.6257, 0.4726, 0.8732], ["O", 0.9693, 0.4136, 0.7008], ["O", 0.3814, 0.167, 0.9657], ["B", 0.6578, 0.2589, 0.7929], ["O", 0.4441, 0.8876, 0.8793], ["O", 0.027, 0.9831, 0.9649], ["B", 0.3958, 0.8365, 0.6139], ["O", 0.8504, 0.6907, 0.6009], ["B", 0.043, 0.3408, 0.6988], ["B", 0.8269, 0.3746, 0.7061], ["N", 0.3032, 0.0904, 0.6586], ["B", 0.2116, 0.031, 0.8221], ["B", 0.2701, 0.9744, 0.7125], ["O", 0.3449, 0.5079, 0.8371], ["O", 0.1859, 0.0808, 0.8458], ["O", 0.5864, 0.0188, 0.8252], ["B", 0.4448, 0.4238, 0.9416], ["O", 0.3925, 0.009, 0.6975], ["O", 0.0616, 0.6723, 0.6413], ["B", 0.8125, 0.5037, 0.9043], ["N", 0.6696, 0.8327, 0.9634], ["O", 0.8318, 0.1611, 0.6036], ["O", 0.2272, 0.9115, 0.8224], ["O", 0.8023, 0.3765, 0.895], ["B", 0.2962, 0.837, 0.8856], ["O", 0.9839, 0.4821, 0.7673], ["B", 0.0679, 0.4855, 0.7873], ["O", 0.3275, 0.7843, 0.9293], ["O", 0.3169, 0.8299, 0.6372], ["O", 0.9873, 0.5276, 0.9672], ["O", 0.1601, 0.8235, 0.602], ["B", 0.491, 0.6568, 0.6923], ["B", 0.3763, 0.8022, 0.9559], ["B", 0.6918, 0.4181, 0.6268], ["O", 0.1705, 0.3531, 0.6041], ["O", 0.4492, 0.9358, 0.9681], ["B", 0.9064, 0.8509, 0.7424], ["O", 0.6259, 0.7752, 0.6906], ["B", 0.1289, 0.8331, 0.7539], ["O", 0.7068, 0.1835, 0.8625], ["B", 0.2743, 0.2435, 0.7939], ["O", 0.1521, 0.8468, 0.9678], ["B", 0.8849, 0.8194, 0.6134], ["O", 0.9508, 0.9842, 0.7555], ["O", 0.5388, 0.5204, 0.8627], ["B", 0.5419, 0.8892, 0.8955], ["O", 0.9641, 0.1921, 0.6999], ["O", 0.5084, 0.5064, 0.6018], ["O", 0.1737, 0.52, 0.9259], ["O", 0.3079, 0.3139, 0.867], ["B", 0.6537, 0.372, 0.7452], ["O", 0.9884, 0.5062, 0.6036], ["O", 0.1419, 0.791, 0.7797], ["O", 0.3415, 0.6752, 0.9691], ["N", 0.6383, 0.8878, 0.9114], ["B", 0.9097, 0.5806, 0.9537], ["O", 0.5444, 0.1169, 0.6583], ["N", 0.708, 0.3736, 0.7733], ["O", 0.5738, 0.1673, 0.9371], ["B", 0.5052, 0.007, 0.8022], ["O", 0.5341, 0.1284, 0.7873], ["B", 0.3177, 0.1291, 0.6306], ["O", 0.9761, 0.9546, 0.6021], ["B", 0.7308, 0.8788, 0.6268], ["O", 0.8729, 0.9456, 0.6919], ["B", 0.0935, 0.9153, 0.9525], ["O", 0.3902, 0.3197, 0.7765], ["B", 0.7811, 0.1244, 0.6299], ["B", 0.2319, 0.4504, 0.9404], ["B", 0.9745, 0.0837, 0.6872], ["B", 0.2265, 0.1688, 0.8683], ["O", 0.3942, 0.6356, 0.6715], ["B", 0.1761, 0.9813, 0.9015], ["B", 0.2312, 0.6553, 0.9155], ["O", 0.1699, 0.3665, 0.9639], ["O", 0.9026, 0.5737, 0.9256], ["B", 0.4747, 0.4336, 0.6264], ["O", 0.4511, 0.5566, 0.713], ["O", 0.2482, 0.906, 0.7373], ["O", 0.9916, 0.7923, 0.7444], ["O", 0.6722, 0.3435, 0.6026], ["O", 0.8476, 0.1481, 0.7648], ["O", 0.499, 0.4851, 0.9667], ["O", 0.1787, 0.1056, 0.8939], ["B", 0.8948, 0.0672, 0.7599], ["O", 0.2934, 0.3321, 0.7333], ["O", 0.3488, 0.4512, 0.9283], ["B", 0.2542, 0.8582, 0.7983], ["O", 0.0884, 0.1131, 0.6692], ["B", 0.7078, 0.301, 0.8742], ["O", 0.73, 0.9889, 0.6407], ["O", 0.5245, 0.3476, 0.7352], ["O", 0.1733, 0.013, 0.7025], ["O", 0.1054, 0.9092, 0.9246], ["B", 0.6852, 0.2072, 0.6663], ["B", 0.6771, 0.1568, 0.8349], ["N", 0.1622, 0.5014, 0.8052], ["O", 0.4887, 0.9677, 0.6022], ["B", 0.4044, 0.3341, 0.7487], ["O", 0.2284, 0.0982, 0.7968], ["O", 0.6925, 0.3396, 0.9693], ["O", 0.3543, 0.7035, 0.6017], ["O", 0.8472, 0.6494, 0.9673], ["O", 0.2057, 0.6897, 0.8895], ["O", 0.212, 0.3044, 0.8084], ["O", 0.7111, 0.2837, 0.69], ["O", 0.1783, 0.4678, 0.6473], ["O", 0.2555, 0.9376, 0.8858], ["O", 0.8089, 0.8174, 0.6366], ["B", 0.9554, 0.5534, 0.6276], ["B", 0.6874, 0.2217, 0.9555], ["B", 0.6608, 0.8626, 0.9378], ["B", 0.7552, 0.8332, 0.7039], ["N", 0.7923, 0.4242, 0.7307], ["B", 0.258, 0.5154, 0.6718], ["O", 0.3473, 0.3963, 0.6394], ["O", 0.663, 0.8341, 0.6017], ["N", 0.2014, 0.428, 0.6965], ["B", 0.1854, 0.0719, 0.6765], ["O", 0.3886, 0.8777, 0.7941], ["O", 0.733, 0.2726, 0.8169], ["O", 0.5758, 0.4142, 0.64]]}, "definitions": "The barrier for holes is the channel's valence edge less the insulator's, and that for electrons is the insulator's conduction edge less the channel's. By our own rule, the glass's valence edge passes over one filled level for every 20 anions, which in oxides usually puts it 0.2 to 0.7 eV under the highest, and with nitrogen can put it further. Its conduction edge passes over up to as many empty levels that are spread over fewer than ten atoms.", "run_times": ["r²SCAN and HSE06 on the channel's crystal (8 atoms): 8 s on 16 vCPUs (Intel Xeon).", "melt, quench and vibrations of the glass with PET-MAD, 6 runs (136 atoms): 3,116 to 3,662 s each on 4 vCPUs (AMD EPYC).", "r²SCAN relaxation of the glass in the DFT code, 6 runs (136 atoms): 267 to 614 s each on 16 vCPUs (AMD EPYC).", "levels of the glass in the DFT code, once with HSE06 and twice with dielectric-dependent PBE0, 6 runs (136 atoms): 263 to 459 s each on 16 vCPUs (AMD EPYC, Intel Xeon).", "melt and quench of the insulator on the channel with PET-MAD, 10 runs (306 atoms): 1,267 to 2,378 s each on 16 vCPUs (AMD EPYC).", "r²SCAN relaxation of the stack in the DFT code, 10 runs (402 atoms): 190 to 589 s each on 16 vCPUs (AMD EPYC, Intel Xeon)."]}